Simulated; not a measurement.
{"formula": "KV2(P2O7)2", "space_group": "P-1", "property": "plasma frequency and Fermi velocity", "method": {"name": "r²SCAN+U (U = 1 eV on V)", "program": "The DFT code and BoltzTraP2 26.3.1", "known_error": "In our tests on 28 metals, its plasma frequencies missed the measured ones by 13% in the median and were mostly too high, most of all in the magnets Fe and FeSn, at 1.7 and 2.6 times the measured."}, "notes": ["BoltzTraP2 interpolated the bands from 9004 irreducible k-points. The sums over the Fermi surface are at 300 K, without spin–orbit coupling. The plasma frequency is Drude's, unscreened. All electrons are taken to have one mean free path λ, which isn't calculated. Correlations that make electrons heavier are left out.", "These figures depend on the U, and this method can leave a real Mott insulator metallic.", "These are the figures of the magnetic order that is given, and can change much with that order.", "The remaining notes are on the crystal's structure and ground state.", "r²SCAN+U can choose the wrong magnetic order, or give one to a crystal that really has none."], "caution": "Some of these results are doubtful; see the notes after them.", "values": {"plasma_frequency_eV": 0.43, "rms_fermi_velocity_1e5_m_per_s": 0.96, "resistivity_times_mean_free_path_1e-16_ohm_m2": 283, "lowest_plasma_frequency_eV": 0.1, "highest_plasma_frequency_eV": 0.67, "resistivity_times_mean_free_path_along_best_axis_1e-16_ohm_m2": 123, "resistivity_times_mean_free_path_along_worst_axis_1e-16_ohm_m2": null, "spin_polarisation_of_current_percent": 100}, "structure": {"cell": {"a": 6.208, "b": 6.287, "c": 7.846, "alpha": 96.35, "beta": 102.55, "gamma": 105.58}, "sites": [["K", "1a", 0, 0, 0], ["V", "2i", 0.3793, 0.689, 0.2296], ["P", "2i", 0.181, 0.4606, 0.8067], ["P", "2i", 0.4885, 0.2442, 0.3293], ["O", "2i", 0.07, 0.6723, 0.2668], ["O", "2i", 0.2263, 0.6251, 0.9779], ["O", "2i", 0.2524, 0.6113, 0.6644], ["O", "2i", 0.3246, 0.3642, 0.239], ["O", "2i", 0.3276, 0.3005, 0.8265], ["O", "2i", 0.4349, 0.0141, 0.2218], ["O", "2i", 0.4874, 0.2406, 0.5221]], "relaxed_in": "r²SCAN+U (U = 1 eV on V)", "starting_structure": "a guess, made by putting other elements into another crystal's structure, and relaxing or resizing it with learned potentials"}, "ground_state": {"method": "r²SCAN+U", "program": "dft", "energy_above_hull_meV_per_atom": 0, "magnetic_order": "ferromagnetic", "kind_of_order_is_decided_in_this_method": false}, "notes_on_the_results": {"notes": ["The plasma frequency is 0.67 eV at 3° from b, 0.29 at 10° from c and 0.10 at 5° from the normal to the bc plane, with a root mean square of 0.43.", "The resistivity times λ is 123 × 10⁻¹⁶ Ω m² at 3° from b, 459 at 11° from c and 3500 at 4° from the normal to the bc plane, with a harmonic mean of 283. A product of over 999 isn't given as a value, since it is only rough, and the k-mesh's noise can make it far too low.", "The mean plasma frequency is 0.43 eV for the majority spin and 0.00 eV for the minority spin, which add in squares. In these sums the two spins have 0.10 and 0.00 states per eV and atom. With one relaxation time, the current's spin polarisation is 100%, in favour of the majority spin.", "A plasma frequency under 0.2 eV may be mostly the k-mesh's noise.", "In this method it has few carriers, whose number rests on a slight overlap of the bands, so these figures are only rough.", "The remaining notes are on the crystal's structure and ground state.", "The crystal's relaxation began in space group P1 with 21 atoms in the primitive cell, and ended within 0.03 Å of the higher symmetry of space group P-1.", "The magnetic order is undecided, since the lowest states are too close to rank with confidence.", "The crystal comes out as a metal with its U, which suits insulators: a U favours moments, and an order of charges or orbitals that would open a gap can be missed."]}, "run_times": {"this_property": ["r²SCAN+U single point with band energies, 23 runs (21 atoms, 384 k-points, spin-polarised): from 1.7 min (bands at 320 k-points) to 3.7 min (bands at 819 k-points) on 16 vCPUs (Intel Xeon), summing to 63 min.", "BoltzTraP2, band interpolation and Boltzmann transport, 4 runs (21 atoms, 2 bands): from 1 s (146 irreducible k-points) to 37 s (3,088 irreducible k-points) on 4 vCPUs (AMD EPYC), summing to 43 s.", "BoltzTraP2, band interpolation and Boltzmann transport (21 atoms, 2 bands, 9,004 irreducible k-points): 2.9 min on 32 vCPUs (Intel Xeon).", "Together these used 18 vCPU-hours."]}}